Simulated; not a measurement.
{"formula": "Nb12ZnIn3", "space_group": "Pmmm", "property": "optical response and colour of a metal", "method": {"name": "r²SCAN", "program": "dft", "known_error": "In our tests on 21 metals, its reflectance near 633 nm missed the measured one by 4 percentage points in the median, but by 19 to 28 in copper, TiN and AuAl₂, and in an earlier test by 38 in VN."}, "notes": ["The spectrum is that of independent particles, without local fields or spin–orbit coupling. The free electrons' damping isn't calculated, but taken as 0.1 eV. The transitions between bands are smeared by 0.1 eV, and their lifetimes, which would smooth peaks and dips, are left out.", "A reflectance is a flat surface's at normal incidence, and the colour is that of its mirror reflection in daylight. They and ε are means over polarisations. The film is free-standing and has that mean ε, and the sunlight is AM1.5G. The sphere is far smaller than the wavelength, and a value for a range is a mean over photon energy. The dip is the lowest clear local minimum from 390 to 750 nm, and its place is only rough.", "The lowest plasmon is taken as the first energy at which ε₁ rises through zero with an ε₂ under 2, or under 5 if that zero is sharp. The strongest peak of energy loss can lie far higher. Over 8 eV ε₁ often grazes zero, so the plasmon can be many eV wide, and another zero could have counted. Its energy hasn't been tested against measurement."], "structure": {"cell": {"a": 5.267, "b": 5.269, "c": 10.546}, "sites": [["Nb", "2i", 0.2602, 0, 0], ["Nb", "2j", 0.2447, 0, 0.5], ["Nb", "2r", 0, 0.5, 0.1195], ["Nb", "2r", 0, 0.5, 0.3717], ["Nb", "4v", 0.5, 0.253, 0.2422], ["Zn", "1f", 0.5, 0.5, 0], ["In", "1h", 0.5, 0.5, 0.5], ["In", "2q", 0, 0, 0.2495]], "relaxed_in": "r²SCAN", "starting_structure": "a calculated one from the Alexandria database"}, "values": {"unscreened_plasma_energy_of_free_electrons_eV": 3.18, "least_unscreened_plasma_energy_over_polarisations_eV": 2.98, "polarisation_of_plasmon_and_onset": "none, as they are those of the mean ε", "lowest_plasmon_eV": 18.71, "interband_onset_eV": null, "reflectance_percent": {"450 nm": 57, "550 nm": 58, "633 nm": 62, "650 nm": 63}, "permittivity_at_633_nm": {"ε1": -5.6, "ε2": 27}, "dip_in_reflectance": {"wavelength_nm": 490, "reflectance_percent": 54}, "interband_ε2": {"0.5 eV": 141, "0.75 eV": 59, "1 eV": 25, "1.25 eV": 30, "1.5 eV": 34, "2 eV": 26, "3 eV": 20, "5 eV": 9.0}, "plasmonic_quality_−ε1/ε2_at_633_nm": 0.21, "colour_CIELAB": {"L*": 81, "a*": 4, "b*": 1, "C*": 4}, "sunlight_absorbed_by_an_opaque_piece_percent": 36, "daylight_through_a_10_nm_film_percent": 19, "width_of_hyperbolic_range_eV": 0.0, "absorption_of_a_small_sphere_in_water_um2_per_um3": {"400 to 700 nm": 12, "700 to 1350 nm": 4.4}, "mean_interband_ε2_from_800_to_2500_nm": 48}, "ground_state": {"method": "r²SCAN", "program": "dft", "energy_above_hull_meV_per_atom": 49, "magnetic_order": "none"}, "notes_on_the_results": {"notes": ["The free electrons' plasma energy is 3.18 eV (3.3 along a, 3.3 along b and 3.0 along c). The mean ε₁ first rises through zero at 1.26 eV, but with an ε₂ of 31 that is too damped to count as a plasmon. The lowest zero that is sharp, or has little loss, is the plasmon at 18.71 eV.", "Up to 8 eV, the mean ε₂ of the transitions between bands has local peaks of 34 at 1.5 eV and 9.7 at 5.8 eV. It is already over 1 at 0.3 eV, the lowest energy that is looked at, so no onset is given. A clear window, in which it stays under 1 just above the plasmon, is looked for only where the plasmon lies under 5 eV.", "The absorption of a small sphere of it in water has no strong, clear peak between 0.5 and 5 eV, but rises to 60 μm² per μm³ by 5 eV. The sphere's plasmon needs ε₁ near −3.5 and a small ε₂.", "From 1.50 eV to 1.58 eV, ε₁ is negative for one polarisation and positive for another, and that is the widest of several such stretches. But to count as hyperbolic it has to be larger in size than ε₂ in both, and no such range is 0.05 eV wide. Within that stretch it comes nearest at 1.54 eV, where ε is −0.37 + 36i along a, −0.32 + 33i along b and 0.34 + 33i along c."]}, "run_times": {"this_property": ["r²SCAN single point with independent-particle optics (16 atoms, 196 k-points, 98-point k-mesh for the optics, 252 bands, k·p interpolation between the k-points): 6.7 min on 4 vCPUs (Intel Xeon)."]}}